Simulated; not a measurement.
{"formula": "Ag5SbS4", "space_group": "Cmc2_1", "property": "relaxed structure and ground state", "method": {"name": "rev-vdW-DF2", "program": "VASP 6.6.1", "in_general": "The crystal is relaxed with density functional theory in VASP, a plane-wave PAW code, using rev-vdW-DF2, a nonlocal van der Waals functional, with spin. DFT starts from a learned potential's guess (PET-MAD or PET-OMat) where that lies near the starting structure, and from the starting structure too where the guess goes far. A few collinear magnetic orders are tried wherever a moment survives, and the relaxation keeps the starting symmetry unless such an order lowers it. All this is at 0 K, for perfectly ordered crystals, without zero-point energy, spin–orbit coupling or a Hubbard U. VASP gives the energies, forces and stresses, and our own optimiser moves the atoms and the cell, with the stress corrected for the finite cutoff."}, "structure": {"cell": {"a": 7.816, "b": 12.312, "c": 8.653}, "sites": [["Ag", "4a", 0, 0.1439, 0], ["Ag", "8b", 0.1916, 0.061, 0.3326], ["Ag", "8b", 0.1816, 0.376, 0.1516], ["Sb", "4a", 0, 0.3264, 0.5666], ["S", "4a", 0, 0.0322, 0.6396], ["S", "4a", 0, 0.4846, 0.9596], ["S", "8b", 0.2332, 0.2655, 0.392]], "relaxed_in": "rev-vdW-DF2", "starting_structure": "a measured one from the Crystallography Open Database", "before_relaxation": {"space_group": "Cmc2_1", "cell": {"a": 7.833, "b": 12.458, "c": 8.527}, "sites": [["Ag", "4a", 0, 0.1451, 0], ["Ag", "8b", 0.1861, 0.0648, 0.3393], ["Ag", "8b", 0.1856, 0.3769, 0.1554], ["Sb", "4a", 0, 0.3309, 0.5687], ["S", "4a", 0, 0.0276, 0.6461], ["S", "4a", 0, 0.4858, 0.964], ["S", "8b", 0.2294, 0.267, 0.4008]]}}, "values": {"volume_Å3_per_atom": 20.82, "density_g_per_cm3": 6.3, "formation_energy_eV_per_atom": -0.118, "band_gap_eV": 0.66, "least_direct_gap_eV": 0.66, "magnetic_order": "none"}, "measured": ["Measured at an unlisted temperature: a = 7.833 Å, b = 12.458 Å and c = 8.527 Å (Leitl et al., Mineralogical Magazine, 2009; COD 9013429). The relaxed volume is 0.1% larger. In the measured cell, the relaxed fractional coordinates put every atom within 0.07 Å of its measured place."], "notes_on_the_results": {"notes": ["Relaxed Ag₅SbS₄: space group Cmc2_1, 20 atoms in the primitive cell, 20.82 Å³ per atom, 6.30 g/cm³", "Neighbours: Ag1 has 3 S (1 at 2.48 and 2 at 2.54 Å) and 2 Ag at 3.27 Å [AgS₃ trigonal plane]. Ag2 has 4 S (3 at 2.52 to 2.71 and 1 at 3.07 Å) and 4 Ag at 2.94 to 3.27 Å. Ag3 has 4 S at 2.52 to 2.92 Å and 3 Ag (1 at 2.84, 1 at 2.94 and 1 at 3.03 Å) [AgS₄, with angles of 87 to 155°; 1 more S at 3.47 Å]. Sb has 3 S (2 at 2.48 and 1 at 2.50 Å) [SbS₃ trigonal pyramid]. S1 has 7 Ag (5 at 2.48 to 2.73 and 2 at 3.07 Å). S2 has 1 Sb at 2.50 Å and 4 Ag (2 at 2.56 and 2 at 2.71 Å). S3 has 1 Sb at 2.48 Å and 4 Ag (3 at 2.52 to 2.59 and 1 at 2.92 Å). The shortest Ag–Sb distance is 3.60 Å.", "Formation energy: −0.118 eV per atom, from fcc Ag (space group Fm-3m), rhombohedral Sb (space group R-3m) and orthorhombic S₈ (space group Fddd).", "Magnetism: no moments survive from a start with parallel spins.", "Band gap (rev-vdW-DF2): 0.66 eV, direct, at Γ."]}, "run_times": {"this_calculation": ["VASP, rev-vdW-DF2 single point, 3 runs (20 atoms): from 92 s (16 k-points, spin-polarised, light settings) to 3.2 min (64 k-points) on 32 vCPUs, summing to 7.8 min.", "The learned potential PET-OMat, finite-difference Hessian to precondition DFT's relaxation (20 atoms): 10 s on 4 vCPUs (Intel Xeon).", "VASP, rev-vdW-DF2 relaxation (20 atoms, 36 k-points, 6 steps): 12 min on 32 vCPUs (Intel Xeon).", "VASP, rev-vdW-DF2 single point with band energies (20 atoms, 48 k-points, bands at 87 k-points): 8.8 min on 32 vCPUs (Intel Xeon).", "Together these used 15 vCPU-hours."]}}